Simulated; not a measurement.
{"formula": "Cs2GaTiI6", "space_group": "Immm", "property": "band gap", "method": {"name": "HSE06, without phonons or spin–orbit coupling, but for the values that name the coupling", "program": "dft", "known_error": "In our tests on 44 magnetic insulators of 3d metals, HSE06 missed the measured gap, mostly an edge of absorption, by 0.7 eV on average, and was usually too wide."}, "notes": ["Whether the gap is direct is judged in the zone of the magnetic cell, which is twice as large as the crystal's primitive cell and folds its bands.", "HSE06 can hold up moments and open a false gap in a compound that is really a metal, as many with one d electron or a mixed valence are.", "That is with the moments along c, and is only an estimate, since a magnet's band edges may be other states in the two methods.", "The remaining notes are on the crystal's structure and ground state.", "r²SCAN+U+rVV10 can choose the wrong magnetic order, or give one to a crystal that really has none.", "A U can give moments to a compound with one d electron that really has none, as it does the metal SrVO₃, and VO₂, whose ions really pair.", "With a U, an order of the d orbitals can distort a crystal far more than it really does."], "values": {"band_gap_eV": 1.99, "gap_type": "indirect", "least_direct_gap_eV": 2.02, "band_gap_with_spin_orbit_eV": 1.92, "sizes_of_the_largest_moments_within_atomic_spheres_μB": {"Ti": 0.94}}, "structure": {"cell": {"a": 8.332, "b": 8.372, "c": 11.867}, "sites": [["Cs", "4i", 0, 0, 0.2501], ["Ga", "2b", 0, 0.5, 0.5], ["Ti", "2d", 0.5, 0, 0.5], ["I", "4j", 0.5, 0, 0.2604], ["I", "8n", 0.2384, 0.2606, 0]], "relaxed_in": "r²SCAN+U+rVV10 (U = 1.4 eV on Ti)", "starting_structure": "a calculated one from the Open Quantum Materials Database"}, "ground_state": {"method": "r²SCAN+U+rVV10", "program": "dft", "energy_above_hull_meV_per_atom": 67, "band_gap_eV": 1.39, "band_gap_with_spin_orbit_eV": 1.32, "magnetic_order": "antiferromagnetic"}, "notes_on_the_results": {"notes": ["The gap with spin–orbit coupling is HSE06's, less the 0.07 eV that the coupling takes from the gap in r²SCAN+U+rVV10 on this structure.", "The remaining notes are on the crystal's structure and ground state.", "The crystal's structure is within 0.1 Å of space group Fm-3m.", "The crystal's relaxation began in space group Fm-3m with 10 atoms in the primitive cell, and didn't keep that symmetry."]}, "run_times": {"this_property": ["HSE06 single point with band energies (20 atoms, 15 k-points, bands at 5 k-points, spin-polarised): 2.0 min on 32 vCPUs (Intel Xeon)."]}}